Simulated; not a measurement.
{"formula": "Zn2GaO2N", "space_group": "Cmc2_1", "property": "large polarons", "method": {"name": "r²SCAN, by Fröhlich's model and Feynman's solution of it, from the band masses, the Born charges and the vibrations at Γ", "program": "dft", "known_error": "In our tests on six simple semiconductors and halides, the electrons' coupling lay within 20% of the value that follows from measurements in five (listed by Devreese, arXiv:cond-mat/0004497) and was half of it in CuCl (whose measured phonon we took from memory), and holes, edges of d or f bands and compounds of Pb, Bi or Po weren't tested."}, "notes": ["Masses are in electron masses, at the polar phonons' energy from each band edge, and α is the Fröhlich coupling. The model leaves out short-range forces, which can trap a carrier whatever its α.", "The remaining notes are on the crystal's structure and ground state.", "The gap of an oxide of Zn, Cd, In or tetravalent Sn in r²SCAN is often half the real one."], "caution": "Some of these results are doubtful; see the notes after them.", "structure": {"cell": {"a": 9.607, "b": 5.59, "c": 5.229}, "sites": [["Zn", "8b", 0.1613, 0.1707, 0], ["Ga", "4a", 0, 0.3443, 0.4941], ["O", "8b", 0.1602, 0.1729, 0.6118], ["N", "4a", 0, 0.3433, 0.1331]], "relaxed_in": "r²SCAN", "starting_structure": "a calculated one from the Alexandria database"}, "values": {"electron_frohlich_coupling": 0.662, "electron_polaron_binding_meV": 48, "electron_polaron_mass_m_e": 0.22, "hole_frohlich_coupling": 2.07, "hole_polaron_binding_meV": 153, "hole_polaron_mass_m_e": 3.1, "mean_longitudinal_polar_phonon_meV": 72}, "ground_state": {"method": "r²SCAN", "program": "dft", "energy_above_hull_meV_per_atom": 18, "magnetic_order": "none"}, "notes_on_the_results": {"notes": ["ε∞ is 4.70 and ε₀ is 9.71, and 1/ε∞ − 1/ε₀, as a mean over directions, is 0.110. The longitudinal polar modes that screen most lie between 60 and 90 meV.", "Electrons, at Γ: the conductivity mass is 0.20, and α uses ⟨√m⟩² = 0.19. Summed over the polar modes, α is 0.66, and with a mean phonon of 72 meV the length √(ħ/2mω) is 16.6 Å. The polaron is bound by 48.1 meV, and its mass is 0.22.", "Holes, at Γ: the conductivity mass is 2.0, and α uses ⟨√m⟩² = 1.9, over 2 bands. Summed over the polar modes, α is 2.07, and with a mean phonon of 72 meV the length √(ħ/2mω) is 5.3 Å. The polaron is bound by 153 meV, and its mass is 3.1. The bands' mixing, which is left out, would make the polaron heavier. By direction and band, the masses run from about 0.30 to 3.2 or more, so one mass stands for them only roughly. So heavy a carrier, with so short a length, may really be a small polaron, which this model doesn't describe.", "Each band within 0.12 eV of an edge is calculated out to 0.4 Å⁻¹ from it, and interpolated smoothly between the calculated directions. The conductivity mass is from the carriers' mean squared speed in those bands, by Boltzmann's weights. Their kT is set to two fifths of the phonons' energy, so that a parabolic band's current would be carried at that energy.", "For the coupling and the range of masses, a band is taken as a parabola in each direction, which understates α and the polaron's mass where it flattens further out. Where it doesn't reach the phonons' energy, the parabola is fitted where it comes nearest to that, and is rough. In the coupling, a split-off band counts by its Boltzmann factor at 300 K, or is left out if it's over 0.04 eV away and flat in some direction. A polaron's mass is the conductivity mass times the factor that Feynman's whole solution gives for the ellipsoid that best fits its band."]}, "run_times": {"this_property": ["r²SCAN DFPT Γ-point phonons, permittivity and Born charges with their ground state (12 atoms, 5×5×5 k-mesh, 5×5×5 k-mesh for the density and further k-points of its own for the field's response): 4.1 min on 4 vCPUs (Intel Xeon Platinum 8488C).", "r²SCAN single point with band energies (12 atoms, 72 k-points, bands at 56 k-points): 9 s on 4 vCPUs (AMD EPYC).", "Together these used 17 vCPU-minutes."]}}